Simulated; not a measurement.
{"formula": "Co", "space_group": "P6_3/mmc", "property": "sound speeds, the Debye temperature, and rough estimates of the thermal conductivity", "method": {"name": "Christoffel's equation for sound, starting from the crystal as relaxed in BLYP", "program": "dft", "run_in": "BLYP", "by_quantity": ["Debye temperature, longitudinal speed of sound, transverse speed of sound: BLYP, from the elastic constants"], "in_general": "The elastic constants, from strained cells in the ground state's own method, give the speeds and the Debye temperature. Cahill's model gives the conductivity of a glass, and Slack's formula a rough one for the crystal, with no scattering calculated and the anharmonicity guessed from Poisson's ratio. In our test on 51 measured crystals, with r²SCAN's elastic constants, Slack's was typically off by a factor of 2.6, either way. The ground state's own program gives the stresses. Our own scripts fit the elastic constants to them, and apply the published formulas."}, "values": {"longitudinal_sound_speed_of_a_polycrystal_in_km/s": 5.92, "shear_sound_speed_of_a_polycrystal_in_km/s": 3.16, "Debye_mean_of_the_sound_speeds_in_km/s": 3.52, "highest_sound_speed_in_any_direction_in_km/s": 6.32, "lowest_sound_speed_in_any_direction_in_km/s": 3.03, "acoustic_impedance_of_a_polycrystal_in_MRayl": 51.0, "Debye_temperature_from_the_elastic_constants_in_K": 466, "least_lattice_thermal_conductivity_at_300_K_by_Cahill's_model_in_W/(m_K)": 1.14, "lattice_thermal_conductivity_at_300_K_by_Slack's_formula_in_W/(m_K)": null}, "structure": {"cell": {"a": 2.532, "c": 4.089}, "sites": [["Co", "2c", "1/3", "2/3", 0.25]], "relaxed_in": "BLYP", "starting_structure": "a measured one from the Crystallography Open Database"}, "notes_on_the_results": {"notes": ["Sound, from the elastic constants by the DFT code's BLYP: in a polycrystal 5.92 km/s lengthwise and 3.16 in shear, from a bulk modulus of 188 GPa, a shear modulus of 85.9 GPa and a density of 8.62 g/cm³. Its acoustic impedance is 51.0 MRayl.", "The three waves' speeds in km/s are 5.97, 3.03 and 3.03 along a; 6.32, 3.03 and 3.03 along c. Over all directions they range from 3.03 to 6.32.", "Debye temperature: 466 K, from a mean speed of 3.52 km/s, which is over the single crystal's directions and weights the slowest waves most.", "Cahill's model gives 1.14 W/(m K) at 300 K for the conductivity that its lattice would have as a glass, which is roughly the least that it could have.", "In BLYP it is a metal, whose electrons carry and scatter heat, so Slack's estimate is left out."]}, "run_times": {"this_calculation": ["BLYP relaxation in a fixed cell for the elastic constants, 5 runs (2 atoms, 20,480 k-points, spin-polarised): from 6 s (1 step) to 86 s (3 steps) on 16 vCPUs, summing to 2.7 min."]}}